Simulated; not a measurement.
{"formula": "C8H7KO2S", "space_group": "P2_1/c", "property": "point defect", "of": {"defect": "H vacancy", "site": ["H", "4e", 0.3361, 0.2119, 0.2863]}, "method": {"name": "HSE06 supercell at one k-point, with the atoms held where r²SCAN+rVV10 left them after a search in PBEsol, and corrected for its size", "program": "VASP 6.6.1, with our DFT code for the band gap and the permittivities, and pydefect 0.10.1 for the correction"}, "notes": ["Only the nearest neighbours are listed, so longer bonds may be left out.", "The remaining notes are on the crystal's structure and ground state.", "The gap in r²SCAN+rVV10 is typically 20 to 30% too narrow, by our tests."], "caution": "Some of these results are doubtful; see the notes after them.", "structure": {"cell": {"a": 14.976, "b": 6.944, "c": 8.187, "beta": 99.66}, "sites": [["K", "4e", 0.0609, 0.1117, 0.3023], ["H", "4e", 0.2411, 0.1126, 0.1519], ["H", "4e", 0.2604, 0.6414, 0.42], ["H", "4e", 0.3334, 0.5395, 0.7331], ["H", "4e", 0.3361, 0.2119, 0.2863], ["H", "4e", 0.4288, 0.6117, 0.4808], ["H", "4e", 0.4285, 0.0721, 0.4807], ["H", "4e", 0.5116, 0.504, 0.2582], ["C", "4e", 0.1495, 0.5791, 0.1306], ["C", "4e", 0.2508, 0.5606, 0.1667], ["C", "4e", 0.2933, 0.0852, 0.2587], ["C", "4e", 0.2983, 0.5967, 0.3246], ["C", "4e", 0.2979, 0.0017, 0.5421], ["C", "4e", 0.3923, 0.5782, 0.3583], ["C", "4e", 0.3918, 0.0221, 0.5756], ["C", "4e", 0.4385, 0.5195, 0.2335], ["O", "4e", 0.1034, 0.0613, 0.6615], ["O", "4e", 0.2465, 0.0426, 0.3929], ["S", "4e", 0.1057, 0.7093, 0.5422]], "relaxed_in": "r²SCAN+rVV10", "starting_structure": "a measured one from the Crystallography Open Database"}, "values": {"host_band_gap_eV": 4.31, "stable_charges": [1, 0, -1], "transition_levels": [{"charges": "+1/0", "above_valence_band_eV": 2.24, "below_conduction_band_eV": 2.07}, {"charges": "0/-1", "above_valence_band_eV": 3.87, "below_conduction_band_eV": 0.44}]}, "ground_state": {"method": "r²SCAN+rVV10", "program": "our DFT code", "energy_above_hull_meV_per_atom": 198, "magnetic_order": "none"}, "notes_on_the_results": {"notes": ["Charges from +3 to −1 were calculated, in a supercell of 152 atoms whose images lie 10.7 Å apart. There, at one mean-value k-point, away from Γ, VASP relaxed eleven defect structures with PBEsol, and then, with r²SCAN+rVV10, the best at each charge that the defect held. A relaxation stops, often at its first step in the second functional, once it is predicted to gain under 4 meV more in the first or 8 meV in the second, and that gain is counted. One that runs out of steps may have up to 50 meV left. The size correction (after Kumagai and Oba) uses a static permittivity of 3.7 to 4.2 by axis. Of two sites it is on the one that is lowest at a charge of +1, by 2.90 eV in PBEsol. Its other charges were started only there, and on another site its levels may differ. Of the seven sites that H has, only three were calculated.", "VASP then ran HSE06 on three of the defect's structures and on the perfect cell, with the atoms held. Those are the states that were stable in r²SCAN or might become so, and the hybrid hasn't tested any other charge. The valence-band top is the perfect cell's highest level, moved by r²SCAN's step from its k-point to the true top, and the gap of 4.3 eV is HSE06's by our DFT code.", "As the Fermi level rises through the gap, the defect's charge goes from +1 to 0, then −1. (+1/0) lies 2.24 eV above the valence-band top and 2.07 eV below the conduction-band bottom. (0/−1) lies 3.87 eV above the valence-band top and 0.44 eV below the conduction-band bottom.", "Counting from the valence-band top, the study from r²SCAN+rVV10's energies, in the same gap, has (+1/0) at 1.91 eV; (0/−1) at 3.76 eV.", "At a charge of +1, one C atom nearby moves 1.0 Å away from the site, and then has 2 H at 1.09 Å. At a charge of 0, with one unpaired electron and 74% of the atoms' spin on one C, its nearest C (at first 1.09 Å away) moves about 0.1 Å outwards. At a charge of −1, its nearest C (at first 1.09 Å away) moves about 0.1 Å inwards.", "It didn't settle on every site, so a lower one may have been missed.", "In the study in r²SCAN, the last electron at a charge of −1 is bound hardly more deeply, if at all, than one that traps itself in the perfect crystal, which gains 0.57 eV with its self-interaction avoided. So it may belong or pass to the host, and that charge may not be stable. HSE06 often makes so wide a gap too narrow, by a few tenths of an eV or, in the widest, by over 2 eV, so levels may lie further from one edge or both than is given, and one just inside the true gap may be missed.", "The remaining notes are on the crystal's structure and ground state.", "Its volume ends 6% smaller than in the measured structure from which it began. The calculation leaves out thermal and zero-point expansion."], "on_the_method": {"known_error": "This sort of defect wasn't checked systematically, but donors' levels deeper than 0.1 eV were 0.3 eV from measured ones on average, and anion vacancies' 0.5 eV."}}, "run_times": {"this_property": ["Our DFT code, r²SCAN single point, 2 runs (76 atoms): 9 s (12 k-points) and 20 s (48 k-points) on 16 vCPUs (AMD EPYC).", "Our DFT code, r²SCAN single point with band energies, 4 runs (76 atoms): from 10 s (24 k-points, bands at 4 k-points) to 27 s (12 k-points, bands at 44 k-points) on 16 vCPUs, summing to 70 s.", "Our DFT code, HSE06 single point with band energies (76 atoms, 9 k-points, bands at 4 k-points): 2.1 min on 32 vCPUs (AMD EPYC).", "Our DFT code, r²SCAN DFPT Γ-point phonons, permittivity and Born charges with their ground state (76 atoms, 12 k-points, further k-points of its own for the field's response): 3.1 min on 16 vCPUs (AMD EPYC).", "pydefect, finite-size charge corrections, 11 runs: 2 to 3 s each on 4 vCPUs, summing to 27 s.", "Its runs, timed or not, include those on the perfect crystal, and the semilocal search for the defect's structures."]}}